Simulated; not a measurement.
{"formula": "TaCl4", "space_group": "C2/m", "property": "phonon spectrum", "method": {"name": "harmonic phonons by finite displacements in r²SCAN+rVV10", "program": "The DFT code for the forces and phonopy 4.13 for the interpolation, with our own scripts for the force constants and sums", "known_error": "In our tests of r²SCAN on insulators without moments, the highest optical frequency at Γ, without any longitudinal shift, was typically 1.3% from the measured one (91 crystals) and the entropy at 298 K 1.2% (62), with nine in ten within about 6 and 4%, but one soft polar mode was 30% too low."}, "notes": ["The force constants are from frozen waves at 6 distinct wavevectors, on a superlattice that is at least 13 Å across.", "The LO–TO splitting is from Born charges and ε∞ found by perturbation theory with r²SCAN.", "The optical frequencies at Γ are without the shift of the longitudinal modes.", "The sums over the modes are given whether or not the crystal survives to each temperature, and leave out anharmonicity and thermal expansion.", "An instability between the calculated wavevectors could be missed, as could a weak one to a uniform strain.", "The Debye temperature is that of a Debye spectrum with the same mean frequency, and can lie far from the usual one, which rests on the sound waves.", "The dispersion's lines are in the reciprocal axes of the conventional cell, and run from Γ up to the wave that doubles the primitive cell. A point with * is interpolated, which is least sure for the lowest branches, and can make a real mode imaginary. At ζ = 0 the longitudinal modes have their shift for that direction.", "Wavevectors q are in the reciprocal axes of the conventional cell.", "The values leave out spin–orbit coupling.", "The remaining notes are on the crystal's structure and ground state.", "The gap of a halide in r²SCAN+rVV10 is typically 25 to 35% too narrow, by our tests."], "caution": "The crystal's structure or ground state is in some doubt; see the notes after the results.", "structure": {"cell": {"a": 11.755, "b": 6.752, "c": 8.177, "beta": 131.78}, "sites": [["Ta", "4g", 0, 0.2185, 0], ["Cl", "4i", 0.2172, 0, 0.1814], ["Cl", "4i", 0.3116, 0, 0.8423], ["Cl", "8j", 0.0299, 0.2446, 0.3078]], "relaxed_in": "r²SCAN+rVV10", "starting_structure": "a measured one from the Crystallography Open Database"}, "values": {"has_imaginary_modes": false, "highest_frequency_cm-1": 408, "optical_frequencies_at_gamma_cm-1": [49, 71, 88, 92, 113, 120, 123, 127, 128, 144, 163, 172, 184, 203, 215, 233, 242, 251, 266, 268, 271, 328, 344, 360, 364, 364, 378], "highest_longitudinal_frequency_at_gamma_cm-1": 408, "frequencies_at_zone_boundary_cm-1": {"q = (0, 0, 1/2)": [20, 23, 48, 64, 74, 91, 92, 112, 124, 128, 129, 131, 143, 166, 170, 184, 198, 212, 232, 242, 251, 268, 270, 271, 332, 348, 356, 361, 376, 396], "q = (1, 0, 1/2)": [24, 24, 49, 49, 86, 92, 92, 111, 115, 124, 125, 127, 152, 167, 177, 185, 197, 213, 232, 242, 250, 267, 269, 270, 332, 353, 357, 361, 376, 389], "q = (1, 0, 0)": [33, 43, 51, 65, 85, 88, 95, 110, 123, 124, 126, 132, 153, 169, 171, 184, 192, 209, 232, 242, 251, 270, 270, 274, 335, 338, 364, 365, 374, 380], "q = (1/2, 1/2, 0)": [46, 55, 56, 60, 86, 87, 96, 107, 118, 124, 136, 136, 147, 161, 178, 180, 188, 196, 241, 255, 257, 265, 271, 277, 331, 351, 353, 355, 369, 376], "q = (1/2, 1/2, 1/2)": [52, 57, 59, 61, 85, 86, 96, 108, 119, 124, 134, 136, 149, 161, 178, 182, 186, 196, 240, 257, 258, 258, 270, 276, 328, 353, 362, 368, 371, 375]}, "dispersion_cm-1": {"(ζ, 0, 0)": {"ζ = 0": [0, 0, 0, 49, 71, 88, 92, 113, 120, 123, 127, 134, 144, 163, 172, 184, 203, 215, 233, 242, 253, 266, 268, 271, 328, 344, 364, 364, 368, 378], "ζ = 1/2*": [24, 31, 37, 58, 79, 88, 93, 111, 122, 123, 130, 130, 149, 166, 171, 183, 198, 212, 233, 241, 252, 268, 269, 272, 333, 339, 363, 364, 366, 381], "ζ = 1": [33, 43, 51, 65, 85, 88, 95, 110, 123, 124, 126, 132, 153, 169, 171, 184, 192, 209, 232, 242, 251, 270, 270, 274, 335, 338, 364, 365, 374, 380]}, "(0, ζ, 0)": {"ζ = 0": [0, 0, 0, 49, 71, 88, 113, 116, 120, 123, 127, 128, 144, 163, 172, 184, 203, 215, 242, 251, 261, 266, 269, 271, 328, 344, 360, 364, 368, 378], "ζ = 1/2*": [42, 54, 55, 64, 84, 88, 95, 106, 117, 124, 135, 137, 147, 162, 176, 181, 189, 196, 240, 257, 258, 263, 272, 276, 330, 352, 354, 359, 368, 378], "ζ = 1": [33, 43, 51, 65, 85, 88, 95, 110, 123, 124, 126, 132, 153, 169, 171, 184, 192, 209, 232, 242, 251, 270, 270, 274, 335, 338, 364, 365, 374, 380]}, "(0, 0, ζ)": {"ζ = 0": [0, 0, 0, 49, 71, 88, 92, 113, 120, 123, 127, 130, 144, 163, 174, 184, 203, 215, 233, 242, 251, 266, 268, 271, 328, 344, 361, 364, 378, 397], "ζ = 1/4*": [12, 16, 34, 57, 73, 89, 92, 112, 123, 124, 129, 129, 144, 164, 172, 184, 201, 214, 233, 242, 251, 267, 269, 271, 330, 346, 359, 363, 377, 396], "ζ = 1/2": [20, 23, 48, 64, 74, 91, 92, 112, 124, 128, 129, 131, 143, 166, 170, 184, 198, 212, 232, 242, 251, 268, 270, 271, 332, 348, 356, 361, 376, 396]}}, "density_of_states": {"bin_width_cm-1": 25, "percent_of_modes": [1, 6, 8, 7, 11, 9, 8, 8, 3, 5, 14, 1, 0, 5, 11, 4, 0]}, "mean_frequency_cm-1": 195, "mean_frequency_by_element_cm-1": {"Ta": 140, "Cl": 208}, "debye_temperature_of_the_mean_frequency_K": 373, "widest_gap_cm-1": 51, "branch_groups": [{"branches": 18, "range_cm-1": [0, 215], "kinetic_energy_percent": {"Cl": 73, "Ta": 27}}, {"branches": 6, "range_cm-1": [232, 277], "kinetic_energy_percent": {"Cl": 92}}, {"branches": 6, "range_cm-1": [328, 408], "kinetic_energy_percent": {"Cl": 88, "Ta": 12}}], "zero_point_energy_meV_per_atom": 36.2, "vibrational_free_energy_meV_per_atom": {"50 K": 35, "100 K": 31, "200 K": 13, "298 K": -16, "600 K": -146, "1000 K": -378}, "vibrational_entropy_J_per_K_mol_atoms": {"50 K": 4.3, "100 K": 11.5, "200 K": 23.7, "298 K": 32.5, "600 K": 49.1, "1000 K": 61.6}, "isochoric_heat_capacity_J_per_K_mol_atoms": {"50 K": 7.0, "100 K": 14.1, "200 K": 20.7, "298 K": 22.8, "600 K": 24.4, "1000 K": 24.7}, "isochoric_specific_heat_at_298_K_J_per_g_K": 0.353, "mean_on_site_force_constant_N_per_m": {"Ta": 322, "Cl": 113}, "rms_displacement_along_one_axis_at_298_K_Å": {"Ta": 0.121, "Cl": 0.147}, "rms_displacement_along_one_axis_at_0_K_Å": {"Ta": 0.035, "Cl": 0.058}, "rms_displacement_by_axis_at_298_K_Å": {"Ta": {"a": 0.125, "b": 0.092, "c": 0.144}, "Cl": {"a": 0.155, "b": 0.121, "c": 0.163}}}, "measured": ["Measured on TaCl4 (phase not stated): heat capacity 28.64 cal/(mol K).", "Measured: standard entropy 192.5 J/(mol K) (monoclinic, 298 K)."], "ground_state": {"method": "r²SCAN+rVV10", "program": "dft", "energy_above_hull_meV_per_atom": 8, "magnetic_order": "none"}, "notes_on_the_results": {"notes": ["The zone's boundary is listed only where a wave doubles the cell. The softest mode there has 58% of its kinetic energy on Ta and 42% on Cl, and moves the atoms mostly along a.", "The remaining notes are on the crystal's structure and ground state.", "Learned potentials relaxed some other structures of this formula and put them higher, and DFT didn't calculate them, so one may still be lower."]}, "run_times": {"this_property": ["r²SCAN+rVV10 single point (10 atoms, 128 k-points): 16 s on 4 vCPUs (AMD EPYC).", "r²SCAN+rVV10 single point, 77 runs: from 5 s (10 atoms, 128 k-points) to 21 s (20 atoms, 64 k-points) on 16 vCPUs (AMD EPYC), summing to 19 min.", "r²SCAN DFPT permittivity and Born charges with their ground state (10 atoms, 100 k-points, further k-points of its own for the field's response): 17 s on 16 vCPUs (AMD EPYC).", "phonopy, phonon spectrum and thermal properties from given force constants (10 atoms): 5 s on 4 vCPUs (AMD EPYC).", "phonopy, phonon density of states from given force constants (10 atoms): 3 s on 4 vCPUs (AMD EPYC).", "phonopy, phonon dispersion from given force constants (10 atoms): 2 s on 4 vCPUs (AMD EPYC).", "Together these used 5.1 vCPU-hours."]}}